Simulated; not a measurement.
{"formula": "C11H10F3IN2O3S", "space_group": "P-1", "property": "Bader charges", "method": {"name": "r²SCAN+rVV10, with Bader's analysis of the density", "program": "our DFT code", "known_error": "In our tests on over 100 crystals, our DFT code's and VASP's mean charges of an element differed by 0.01 e in the median, and by about 0.3 e at most, in perchlorates, where our DFT code's match a calculation with all the electrons."}, "notes": ["Sites are numbered by element in the order of the structure's list, and are given only where an element's atoms differ by 0.05 e or more.", "A Bader charge is not an oxidation state: in a salt it's usually smaller, and in an alloy it also counts how the atoms share the space.", "Our own script averages the atoms' charges, and gives any maximum of the density on a bond between two like atoms of a non-metal or metalloid to those atoms.", "The values leave out spin–orbit coupling.", "The remaining notes are on the crystal's structure and ground state.", "In a crystal of molecules, the gap in r²SCAN+rVV10 was typically 35 to 45% narrower than by G₀W₀ in our tests.", "With spin–orbit coupling a gap in r²SCAN+rVV10 is usually too narrow, so it needn't be nearer the real one than the gap without."], "values": {"mean_charges_e": {"C": 0.34, "H": 0.12, "O": -1.4, "N": -1.34, "S": 3.52, "I": 0.47, "F": -0.68}, "charges_of_unlike_sites_e": {"C1": 0.51, "C2": 0.0, "C3": 0.01, "C4": -0.01, "C5": 0.49, "C6": 1.77, "C7": 0.49, "C8": 0.49, "C9": 0.0, "C10": -0.02, "C11": -0.01, "H1": 0.11, "H2": 0.11, "H3": 0.1, "H4": 0.14, "H5": 0.13, "H6": 0.14, "H7": 0.15, "H8": 0.12, "H9": 0.12, "H10": 0.12}, "mean_basin_volumes_Å3": {"C": 10.1, "H": 6.1, "O": 18.3, "N": 13.0, "S": 4.8, "I": 39.5, "F": 15.7}}, "structure": {"cell": {"a": 6.77, "b": 10.523, "c": 10.705, "alpha": 93.28, "beta": 106.4, "gamma": 103.13}, "sites": [["C", "2i", 0.0041, 0.2344, 0.2156], ["C", "2i", 0.0475, 0.8192, 0.0129], ["C", "2i", 0.0529, 0.3108, 0.9837], ["C", "2i", 0.0711, 0.8583, 0.8951], ["C", "2i", 0.1257, 0.3982, 0.098], ["C", "2i", 0.1725, 0.1545, 0.6616], ["C", "2i", 0.3665, 0.6167, 0.6944], ["C", "2i", 0.412, 0.7854, 0.5646], ["C", "2i", 0.4499, 0.7058, 0.8079], ["C", "2i", 0.4837, 0.1612, 0.2021], ["C", "2i", 0.4992, 0.8789, 0.6746], ["H", "2i", 0.0111, 0.7896, 0.6899], ["H", "2i", 0.0774, 0.344, 0.8941], ["H", "2i", 0.1079, 0.8883, 0.1019], ["H", "2i", 0.1518, 0.958, 0.8886], ["H", "2i", 0.211, 0.4999, 0.1033], ["H", "2i", 0.3169, 0.5116, 0.6965], ["H", "2i", 0.3936, 0.809, 0.4653], ["H", "2i", 0.4225, 0.0903, 0.1142], ["H", "2i", 0.4628, 0.6714, 0.9027], ["H", "2i", 0.4507, 0.018, 0.3357], ["O", "2i", 0.3927, 0.1377, 0.8983], ["O", "2i", 0.4172, 0.8043, 0.262], ["O", "2i", 0.4294, 0.3564, 0.8269], ["N", "2i", 0.0984, 0.3595, 0.2105], ["N", "2i", 0.3469, 0.6577, 0.5762], ["S", "2i", 0.4236, 0.219, 0.7969], ["I", "2i", 0.2173, 0.5097, 0.3936], ["F", "2i", 0.0036, 0.1732, 0.695], ["F", "2i", 0.1401, 0.0245, 0.6295], ["F", "2i", 0.1778, 0.2128, 0.554]], "relaxed_in": "r²SCAN+rVV10", "starting_structure": "a measured one from the Crystallography Open Database"}, "ground_state": {"method": "r²SCAN+rVV10", "program": "our DFT code", "energy_above_hull_meV_per_atom": 313, "magnetic_order": "none"}, "notes_on_the_results": {"notes": ["The basins leave out 3% of the cell, where the density is under 0.001 electrons per bohr³."]}, "run_times": {"this_property": ["Our DFT code, r²SCAN+rVV10 single point with Bader charges (62 atoms, 72 k-points): 2.1 min on 16 vCPUs (Intel Xeon)."]}}